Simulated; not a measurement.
{"fragment": "cyclo[C(CH3)(SiCl3)CHCHCHCH]", "formula": "SiC6H7Cl3", "face": "PtSi(011)", "about": "Part of a network of reactions for the thermal atomic layer deposition of PtSi on itself. The slab was cut from the crystal at rev-vdW-DF2's lattice (a = 5.657, b = 3.626, c = 5.967 Å), and is 8.2 Å thick, with its lowest 50% of atoms held and Si outermost. In rev-vdW-DF2 it had the lowest surface energy of 37 endings of 9 low-index faces that aren't polar, each in its smallest cell, at chemical potentials midway between those of the film's equilibria with its two neighbouring solids. In rev-vdW-DF2's tests of this slab with Cl, CO and an adatom, a finer k-mesh than the energies' moved an energy of adsorption by up to 0.02 eV (1.4%), and more held layers by 0.11 eV (9.7%), where the percentages are of those energies' mean size.", "method": "Plane-wave PAW DFT. rev-vdW-DF2 made the structures and vibrations, from starts that learned potentials proposed, and r²SCAN+rVV10, optB88-vdW and RPBE are single points on those structures. optB88-vdW is close kin to rev-vdW-DF2, so their agreement shows little, and RPBE has no dispersion, so it binds large fragments too weakly. A star marks what is adsorbed. Each fragment is alone in its cell on a clean face, where a film that grows is crowded and rough. Energies are electronic, with no zero-point energy unless they say so. The slab is Pt48Si48, with its lowest 48 atoms held, in a cell of 1.58 nm² by 27.5 Å, with a dipole correction. Its k-mesh is 2×2 shifted for structures and 2×2 shifted for energies, which are extrapolated from a Gaussian smearing of 0.2 eV. Each energy had a search for lower electronic states. rev-vdW-DF2's also tested for a magnet, and the other methods have spin only where it found one. Free molecules and solids were relaxed in rev-vdW-DF2 too, in cells and meshes of their own, and each method has one cutoff for them and the slab. Atoms count as bonded within 1.22 times the sum of their covalent radii plus 0.1 Å, and hollows of different stacking aren't told apart. Wavenumbers are with the slab held still, so by the reduced mass the stretch of a bond to one of its atoms is too low, by up to about half where that atom is much the lighter.", "search": "The learned potential PET-MAD relaxed 112 starts, which were made by bringing the free molecule down onto the face, so a form that lies behind a barrier isn't among them. It then tried 96 changes to the lowest. Another learned potential relaxed 144 more starts. DFT relaxed 4 of the proposed structures.", "known_errors": ["Against 9 binding energies of H, O and small molecules on Ru, Rh and Ir, derived from measurements, the mean absolute error was 0.33 eV (29% of the mean size) in rev-vdW-DF2, 0.49 (43%) in r²SCAN+rVV10, 0.33 (29%) in optB88-vdW and 0.29 (25%) in RPBE. In rev-vdW-DF2, all of them were too strong. RPBE's error is mostly that of NH₃ and two alkanes, which it binds too weakly or not at all. In rev-vdW-DF2, 7 differences between them of over 0.2 eV (0.61 on average) were 25% off, and 100% had the right sign. So rev-vdW-DF2 missed our pass mark (0.2 eV and 25%, with differences under 50% off and 85% right in sign). Trends between faces are barely tested. No measured case had a halogen, a precursor or a large ligand, or was on Mo or a compound.", "A random 75 early fragments were searched again, about three times as hard and from another seed. In rev-vdW-DF2 that found a state over 0.1 eV lower (3% of a mean formation energy) in 6 of them, by at most 0.8 eV. The larger ones among them had had about 50 to 65 starts on PET-MAD, where later ones have 112."], "adsorption_energy_eV": {"reaction": "cyclo[C(CH3)(SiCl3)CHCHCHCH](g) → cyclo[C(CH3)(SiCl3)CHCHCHCH]*", "rev-vdW-DF2": -1.82, "r²SCAN+rVV10": -2.21, "optB88-vdW": -1.82, "RPBE": -0.37, "range": "1.84 eV, 118% of their mean size (0.39 eV without RPBE)", "signs": "agree"}, "formation_energy_eV": {"reaction": "6 CH4(g) + SiH4(g) + 3 HCl(g) → cyclo[C(CH3)(SiCl3)CHCHCHCH]* + 12 H2(g)", "rev-vdW-DF2": 2.2, "r²SCAN+rVV10": 2.55, "optB88-vdW": 2.08, "RPBE": 5.0, "range": "2.92 eV, 99% of their mean size (0.47 eV without RPBE)", "signs": "agree"}, "desorption": {"about": "Whole, by detailed balance with an ideal gas, assuming that every collision sticks with no barrier, on 15 sites a nm². It may react sooner. The adsorbate's atoms vibrate harmonically on a rigid slab, with imaginary modes and those under 50 cm⁻¹ raised to that, which understates the entropy of what is loosely bound.", "°C": [200, 300, 400], "rev-vdW-DF2_zero_point_change_on_adsorbing_eV": 0.02, "free_energy_of_adsorption_at_10_Pa_eV": {"rev-vdW-DF2": [-0.3, 0.01, 0.32], "r²SCAN+rVV10": [-0.69, -0.38, -0.07], "optB88-vdW": [-0.29, 0.02, 0.33]}, "log10_rate_constant_per_s": {"rev-vdW-DF2": [0.5, 3.8, 6.1], "r²SCAN+rVV10": [-3.6, 0.4, 3.2], "optB88-vdW": [0.6, 3.9, 6.1], "range": [4.2, 3.5, 2.9]}, "unbound_at_this_structure_or_too_weakly_bound_for_a_rate_in": ["RPBE"]}, "in_rev-vdW-DF2": {"bonded": "C to 1 Si (×2)", "bonds_to_the_slab_Å": {"C10–Si(s)": [1.96], "C16–Si(s)": [1.94]}, "own_bonds_Å": {"C1–C5": 1.53, "C5–Si6": 1.92, "Si6–Cl7": 2.06, "Si6–Cl8": 2.06, "Si6–Cl9": 2.06, "C5–C10": 1.57, "C10–C12": 1.51, "C12–C14": 1.37, "C5–C16": 1.58, "C14–C16": 1.5}, "bader_charge_e": -1.05, "bader_charges_e": {"C1": -0.01, "C5": -0.6, "Si6": 2.75, "Cl7": -0.73, "Cl8": -0.73, "Cl9": -0.73, "C10": -0.57, "C12": -0.07, "C14": -0.07, "C16": -0.6}, "work_function_eV": {"clean": 5.07, "with_it": 4.89}, "largest_move_of_a_slab_atom_Å": 0.13, "wavenumbers_cm-1": "23 25 33 96 98 104 133 148 155 197 205 209 248 250 312 366 386 439 543 567 572 583 659 728 742 760 808 868 916 937 944 1032 1050 1069 1088 1098 1108 1183 1230 1297 1355 1429 1434 1471 2931 2959 2971 2991 3015 3095 3110", "poses_and_their_eV_above_it_on_the_structures_mesh": [["C to 1 Si (×2)", 0.0], ["C to 1 Si (×2)", 0.1], ["C to 1 Si (×2)", 0.19]], "structure_Å": "C1 0.00 0.00 2.30; H2 -0.31 0.15 1.25; H3 0.36 0.97 2.68; H4 -0.90 -0.28 2.87; C5 1.08 -1.08 2.40; Si6 1.37 -1.31 4.28; Cl7 -0.37 -1.95 5.17; Cl8 1.92 0.50 5.10; Cl9 2.85 -2.66 4.77; C10 0.72 -2.49 1.82; H11 0.08 -3.09 2.48; C12 2.08 -3.09 1.56; H13 2.27 -4.16 1.49; C14 3.06 -2.13 1.53; H15 4.13 -2.33 1.44; C16 2.49 -0.75 1.78; H17 3.12 -0.12 2.42; Si(s) 0.08 -2.60 -0.04; Si(s) 2.50 -0.06 -0.03"}, "run_times": ["a search for a fragment's poses with the learned potential PET-MAD (113 atoms): 1,506 s on 16 vCPUs (Intel Xeon).", "relaxations with a learned potential, and not DFT (113 atoms): 21 s on one shared H100.", "rev-vdW-DF2 relaxation of a slab, 5 runs (96 to 113 atoms): 43 to 638 s each on 16 vCPUs (AMD EPYC, Intel Xeon).", "rev-vdW-DF2 single point on a slab, with a search for lower electronic states, 3 runs (96 to 113 atoms): 36 to 480 s each on 16 vCPUs (AMD EPYC, Intel Xeon).", "r²SCAN+rVV10 single point on a slab, with a search for lower electronic states, 2 runs (96 to 113 atoms): 139 to 201 s each on 16 vCPUs (AMD EPYC).", "optB88-vdW single point on a slab, with a search for lower electronic states, 2 runs (96 to 113 atoms): 39 to 106 s each on 16 vCPUs (AMD EPYC, Intel Xeon).", "RPBE single point on a slab, with a search for lower electronic states, 2 runs (96 to 113 atoms): 25 to 103 s each on 16 vCPUs (AMD EPYC, Intel Xeon).", "rev-vdW-DF2 force constants of an adsorbate by finite differences in the DFT code, 3 runs (113 atoms): 986 to 1,306 s each on 16 vCPUs (AMD EPYC, Intel Xeon)."]}